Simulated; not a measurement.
{"formula": "Nb3Ga", "space_group": "Pm-3n", "property": "surface energy and work function", "of": {"face": "(1 0 0)", "termination": "half a plane of Nb, with Nb2Ga at 1.29 Å beneath it as cut"}, "method": {"name": "r²SCAN on a slab", "program": "dft", "known_error": "In our r²SCAN tests, work functions were 0.2 eV too low on average and up to 0.7 (37 faces of 16 crystals), and five elements' mean surface energies within 21% of measurement; compounds' are untested."}, "notes": ["The surface stress is rough: in our test on one face of a metal, it went from 0.8 to 1.9 N/m with the mesh and the thickness.", "The cut leaves half of one plane on each side, and a face that ends in a whole plane can have very different values.", "The cut breaks 33.8 Nb–Nb (2.58 to 3.16 Å) and 22.5 Nb–Ga (2.89 Å) bonds per nm², for the two new faces together.", "The slab is bare and stoichiometric. A learned potential (PET-OMat) chose its cut and starting positions, from which r²SCAN relaxed it. A reconstruction may have been missed, and no other thickness was tried."], "structure": {"cell": {"a": 5.164}, "sites": [["Nb", "6c", 0.25, 0, 0.5], ["Ga", "2a", 0, 0, 0]], "relaxed_in": "r²SCAN", "starting_structure": "a measured one from the Crystallography Open Database", "slab": {"atoms": 48, "thickness_A": 15.5, "surface_cell": {"a": 7.3, "b": 7.3, "gamma": 90.0}}}, "values": {"surface_energy_J_per_m2": 2.16, "work_function_eV": 3.8, "tensile_surface_stress_averaged_over_directions_N_per_m": 2.2, "outer_atoms_move_out_from_slab_middle_A": {"Nb": -0.11}}, "ground_state": {"method": "r²SCAN", "program": "dft", "energy_above_hull_meV_per_atom": 45, "magnetic_order": "none"}, "notes_on_the_results": {"notes": ["Another cut of this face gives 2.16 J/m², as the mean of its two sides."]}, "run_times": {"this_property": ["The learned potential PET-OMat, first guess at the structure, which DFT may not use (8 atoms): 10 s on 4 vCPUs (AMD EPYC).", "The learned potential PET-OMat, screening and relaxations of candidate slabs, 3 runs (at most 112 atoms): from 51 s (1 face) to 98 s (8 faces) on 16 vCPUs, summing to 3.5 min.", "r²SCAN relaxation in a fixed cell, 7 runs (cell with vacuum): from 28 s (24 atoms, 35 k-points, 6 steps) to 2.2 min (48 atoms, 21 k-points, 6 steps) on 16 vCPUs (AMD EPYC), summing to 7.0 min.", "r²SCAN single point, 10 runs: from 16 s (16 atoms, 832 k-points) to 2.2 min (48 atoms, 44 k-points, cell with vacuum) on 16 vCPUs (AMD EPYC), summing to 9.3 min.", "r²SCAN single point, 3 runs (8 atoms): from 14 s (1,573 k-points) to 66 s (1,736 k-points) on 4 vCPUs (AMD EPYC), summing to 2.2 min.", "Together these used 5.4 vCPU-hours.", "These runs were for 7 cuts of its faces together."]}}